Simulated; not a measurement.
{"formula": "Pd6Al2Ge", "space_group": "P4_2/mnm", "property": "relaxed structure and formation energy", "method": {"name": "r²SCAN", "program": "dft", "known_error": "On alloys and other crystals with few anions or none in our tests, it missed measured formation enthalpies by 0.05 eV per atom and volumes by 1.5% on average. Its competing phases and elements may have used any of our builds. Put on one zero, their energies agreed within 0.13 meV per atom in nine of ten, but about one magnetic run in fifty ended in another state."}, "notes": ["A learned potential took the relaxation's first steps, and DFT finished it. No distortion of lower symmetry was looked for, except any that an order of spins or orbitals brings, so the crystal may be unstable against one.", "The hull is built from a list of measured and predicted phases of these elements, in the same method. Most of those were relaxed by a learned potential and then loosely by DFT, which in a few left the potential's cell as it was.", "In our tests the cohesive energies of 22 transition metals missed by 0.4 eV per atom on average, and a compound carries its elements' errors in proportion.", "The states at the Fermi level are averaged over about 0.1 eV.", "A label such as Pd1 counts that element's sites, in the structure's order.", "The formation energy is relative to fcc Pd (ferromagnetic in r²SCAN, unlike the real metal; the moments lower that metal by about 10 meV per Pd atom), fcc Al and diamond Ge.", "Our list of phases has no other structure of this formula, so none was compared."], "structure": {"cell": {"a": 7.975, "c": 4.113}, "sites": [["Pd", "4f", 0.3744, 0.3744, 0], ["Pd", "8i", 0.0276, 0.32, 0], ["Al", "4g", 0.2947, 0.7053, 0], ["Ge", "2a", 0, 0, 0]], "relaxed_in": "r²SCAN", "before_relaxation": {"source": "a calculated one from the Alexandria database", "space_group": "P4_2/mnm", "cell": {"a": 8.028, "c": 4.169}, "sites": [["Pd", "4f", 0.3744, 0.3744, 0], ["Pd", "8i", 0.0271, 0.3206, 0], ["Al", "4g", 0.2948, 0.7052, 0], ["Ge", "2a", 0, 0, 0]]}}, "values": {"formation_energy_eV_per_atom": -0.639, "energy_above_hull_meV_per_atom": 87, "cohesive_energy_eV_per_atom": 4.6, "band_gap_eV": 0.0, "states_at_fermi_level_per_eV_per_atom": 0.41, "unenhanced_sommerfeld_coefficient_mJ_per_K2_per_mol_of_atoms": 0.97, "density_g_per_cm3": 9.72, "volume_Å3_per_atom": 14.53, "magnetic_order": "none", "dimensions_of_bonding": 3, "is_polar": false, "nearest_neighbours_Å": {"Pd–Ge": 2.5, "Pd–Al": 2.58}, "neighbours": {"Pd1": "2 Ge at 2.50 Å, 4 Al (2 at 2.71 and 2 at 2.80 Å) and 7 Pd (2 at 2.80, 1 at 2.83 and 4 at 2.85 Å)", "Pd2": "1 Ge at 2.56 Å, 3 Al (1 at 2.58 and 2 at 2.66 Å) and 8 Pd at 2.80 to 2.91 Å", "Al": "10 Pd at 2.58 to 2.80 Å", "Ge": "8 Pd (4 at 2.50 and 4 at 2.56 Å) [cube]"}, "shortest_distances_of_other_pairs_Å": {"Al–Ge": 3.1}, "lowest_mixture_of_other_formulas": [{"formula": "Pd2Al", "space_group": "Pnma", "share_of_atoms": 0.667, "formation_energy_eV_per_atom": -0.828, "structure_is_from": "the Materials Project"}, {"formula": "Pd2Ge", "space_group": "P-62m", "share_of_atoms": 0.333, "formation_energy_eV_per_atom": -0.522, "structure_is_from": "the Materials Project"}], "energy_above_that_mixture_meV_per_atom": 87}, "notes_on_the_results": {"notes": ["No lower state came from starting with parallel spins."]}, "run_times": {"relaxation_and_ground_state": ["The learned potential PET-MAD, first guess at the structure, which DFT may not use (18 atoms): 9 s on 4 vCPUs (Intel Xeon).", "r²SCAN single point, 3 runs (18 atoms): from 18 s (160 k-points, light settings) to 37 s (350 k-points) on 4 vCPUs (Intel Xeon), summing to 82 s.", "r²SCAN single point, 2 runs (18 atoms, 160 k-points, spin-polarised, light settings): 12 to 20 s each on 16 vCPUs (Intel Xeon).", "r²SCAN relaxation (18 atoms, 160 k-points, 5 steps): 17 s on 16 vCPUs (Intel Xeon).", "r²SCAN single point with band energies (18 atoms, 180 k-points, bands at 108 k-points): 29 s on 16 vCPUs (Intel Xeon).", "Together these used 27 vCPU-minutes."]}}